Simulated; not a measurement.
{"material": "amorphous SiO₂/largely crystalline HfO₂ with an oxide layer of 50% Ac and 50% Tl, at 3.6×10¹⁴ cations/cm²", "family": "thinner and thicker dipole layers between amorphous silica and largely crystalline hafnia", "design": {"dopant": "Ac", "codopant": "Tl", "share": 50, "cations": 4}, "added_cations_1e14_per_cm2": {"Ac": 1.81, "Tl": 1.81}, "method": "Learned potentials made this structure. NEP89 quenched the two films, and PET-MAD relaxed them, and then, with every mass set to 25 u, melted the middle of the stack at 5000 K, held it at 3200 K for 4.5 ps, cooled it to 1400 K in 9 ps and then to 100 K, and relaxed it. r²SCAN at 500 eV (PAW, Γ point, dipole correction) then relaxed it for up to 12 steps, towards 0.12 eV/Å. Atoms tagged 0 stayed where the potentials put them, and those tagged 2 moved as one body. The undoped stacks' and crystalline oxides' values were calculated beforehand in the DFT code, with the same PAW files. A threshold shift is the vacuum step of a blank, which is the same stack with a layer of HfO₂, less this stack's. The blank's layer has as many cations as this one. What HSE06 adds to the blank is taken from a blank with eight. No cell was tested for whether bonds still join the silica to the hafnia.", "check_against_measurements": "At this dose the method failed its check. With La, Al and Y, mean shifts from the blank were 0.165 V off, where predicting no shift gives 0.166, though the three came out in the measured order. From the stack with no layer, which wasn't the check's zero, they were 0.05 V off. The measured values were interpolated or scaled from other doses, and the other elements and quantities are unchecked at this one. No measured shift was compared for Ac. No measured shift was compared for Tl.", "limits": "There is no silicon channel, gate metal or fixed charge, and the layer was put at the interface by hand. The potentials have no explicit long-range electrostatics. PET-MAD's energies favour large dipoles more than r²SCAN's do, so it probably exaggerates differences between layers. The slab's free faces can set its gap. The melt's height is fixed by an assumed volume for each oxide, which the added thickness mostly repeats.", "note": "This is one small glass. Its step scatters from glass to glass by 0.6 to 1.2 V, depending on the layer, so only the mean of many is a prediction. A state's shares are as the DFT code divides it among the atoms, and another division would give other shares.", "zero_of_the_shifts": "The blank only adds HfO₂ to HfO₂, which should shift nothing, yet its vacuum step lies 0.21 ± 0.05 V from that of the stack with no layer, for an unknown cause. So the zero of these shifts is unsure by about that much, and those from the blank were mostly more negative than the measured ones.", "threshold_shift_of_all_cells_V": {"mean": -0.551, "standard_error": 0.073, "cells": 127, "mean_from_the_stack_with_no_layer": -0.332}, "r2SCAN": {"vacuum_step_hafnia_less_silica_eV": -0.406, "slab_gap_eV": 4.153, "highest_filled_state_shares": {"Si": 0.0, "O": 0.95, "Hf": 0.05, "Ac": 0.0, "Tl": 0.0}, "lowest_empty_state_shares": {"Si": 0.02, "O": 0.42, "Hf": 0.1, "Ac": 0.01, "Tl": 0.44}, "threshold_shift_V": -0.662, "largest_force_left_eV_per_angstrom": 0.874, "dopants": {"Ac": {"effective_coordination_number": 6.99, "oxygen_bond_angstrom": 2.604, "share_of_its_oxygens_on_Si": 0.57, "share_of_its_oxygens_on_Hf": 0.64}, "Tl": {"effective_coordination_number": 4.83, "oxygen_bond_angstrom": 2.777, "share_of_its_oxygens_on_Si": 0.83, "share_of_its_oxygens_on_Hf": 0.42}}, "Si_O_Si_bridges": 42, "oxygens_on_one_Si": 13, "O_O_bonds": 0}, "structure_from_the_learned_potentials": {"cell_angstrom": [10.5, 10.5, 28.0], "elements": "Si Si Si O O Si O Si O O O O O Si O Si O Si O O O Si O O Si O O O O O Si Si Si O Si Si O Si O O O O Si O Si O O O O O Si Si O O O Si Si O O O Si O O Si O O O O O O O O Hf O O O Hf O O O O O O O O O O O Hf Hf O O O O Hf O Hf Hf Hf Hf Hf O O O O Hf O Hf O Hf Hf O O O O Hf O O Hf O Hf Hf Hf O O Hf Hf O Hf Hf O O O O Hf O O O O O O O O O O O Ac O Ac O Tl Tl", "tags": "10000010011110101010001000001111110011000001101000111111111011110110100012221221221222211111122111212121121212221121112221122111221221211122122111111111", "positions_angstrom": [[6.325, 4.462, 13.173], [4.351, 6.326, 8.868], [2.448, 8.462, 8.019], [2.838, 4.144, 6.179], [7.627, 9.33, 5.321], [5.653, 1.527, 7.768], [5.181, 0.808, 9.117], [7.677, 0.293, 6.016], [6.146, 0.677, 6.449], [2.712, 6.29, 12.809], [3.234, 5.966, 18.017], [3.917, 6.054, 10.441], [5.316, 8.317, 12.861], [7.079, 5.138, 6.121], [8.292, 8.148, 12.675], [1.261, 4.443, 6.429], [1.138, 3.31, 10.244], [0.442, 7.311, 6.37], [4.38, 9.608, 10.838], [1.574, 8.473, 6.636], [0.241, 3.421, 5.628], [9.214, 2.897, 5.944], [7.271, 4.459, 11.738], [8.537, 1.519, 5.285], [8.112, 7.9, 5.951], [5.745, 7.101, 8.71], [7.882, 7.853, 7.572], [10.353, 6.924, 7.82], [9.304, 4.286, 10.047], [9.608, 10.326, 11.967], [0.1, 7.447, 9.363], [8.661, 9.102, 11.44], [8.494, 5.286, 11.047], [0.569, 6.057, 10.083], [7.291, 6.694, 8.561], [4.309, 4.074, 6.858], [9.312, 5.889, 12.315], [8.589, 6.798, 13.517], [3.362, 9.729, 8.367], [4.557, 2.524, 7.17], [8.149, 4.062, 5.56], [8.451, 0.153, 7.433], [8.473, 1.536, 8.302], [9.54, 8.352, 10.246], [3.851, 0.109, 9.679], [7.405, 5.312, 7.713], [1.392, 8.428, 9.256], [3.285, 7.091, 7.933], [7.002, 2.208, 8.372], [9.685, 7.836, 5.517], [5.622, 9.596, 11.959], [4.13, 4.628, 17.803], [7.886, 6.431, 10.041], [4.996, 5.401, 12.836], [1.277, 1.621, 12.216], [10.264, 1.164, 12.776], [2.161, 2.498, 11.156], [8.94, 1.246, 9.772], [2.549, 1.006, 18.873], [4.376, 4.826, 8.292], [3.642, 5.299, 11.892], [6.697, 3.732, 14.642], [3.099, 3.734, 11.741], [0.362, 4.503, 9.538], [0.984, 4.418, 8.049], [2.917, 1.304, 10.283], [7.107, 9.623, 11.095], [9.368, 2.627, 7.542], [9.179, 2.304, 12.711], [7.318, 6.586, 5.387], [1.026, 5.926, 5.791], [5.529, 4.662, 5.932], [7.022, 5.07, 16.194], [3.894, 6.309, 20.893], [6.381, 1.062, 22.652], [3.894, 9.808, 20.894], [6.559, 2.693, 18.54], [6.423, 6.309, 20.695], [1.176, 6.305, 20.716], [2.528, 9.143, 14.191], [6.38, 4.56, 22.649], [3.581, 1.055, 22.712], [8.114, 9.307, 17.342], [8.821, 8.057, 22.715], [1.135, 4.555, 22.672], [6.381, 8.065, 22.645], [9.15, 2.802, 20.9], [0.57, 6.552, 16.818], [6.616, 9.844, 18.554], [9.471, 7.833, 16.828], [2.736, 9.862, 17.005], [5.169, 4.303, 19.02], [0.545, 4.492, 18.91], [6.423, 9.816, 20.691], [2.432, 6.306, 22.295], [5.119, 5.0, 16.582], [3.979, 1.118, 17.382], [1.302, 2.591, 18.53], [10.268, 1.054, 21.195], [1.782, 0.182, 15.366], [7.674, 9.807, 22.28], [5.374, 8.168, 18.995], [1.177, 9.807, 20.714], [10.484, 1.045, 19.007], [1.069, 1.782, 16.633], [2.432, 2.804, 22.295], [0.243, 9.644, 16.628], [10.265, 4.554, 21.198], [10.381, 8.041, 18.899], [7.673, 6.306, 22.282], [2.432, 9.806, 22.296], [9.15, 9.805, 20.898], [2.428, 8.191, 18.819], [5.232, 1.089, 19.062], [6.425, 2.805, 20.692], [3.791, 7.66, 13.922], [5.628, 2.963, 12.788], [7.274, 5.909, 13.986], [7.673, 2.803, 22.281], [3.581, 8.056, 22.712], [5.012, 4.558, 21.176], [1.309, 6.396, 18.628], [4.01, 8.193, 17.559], [1.178, 2.8, 20.713], [3.896, 2.807, 20.896], [1.222, 9.856, 18.538], [5.631, 1.81, 14.564], [7.963, 6.576, 16.969], [5.011, 8.06, 21.174], [5.013, 1.058, 21.175], [4.227, 7.387, 15.75], [1.136, 8.057, 22.672], [8.819, 4.553, 22.713], [3.151, 3.311, 17.673], [10.266, 8.056, 21.197], [7.27, 0.937, 14.875], [7.724, 1.108, 18.533], [5.579, 2.239, 16.748], [1.137, 1.058, 22.672], [8.823, 1.053, 22.714], [7.842, 3.664, 17.313], [9.151, 6.306, 20.903], [3.58, 4.558, 22.71], [9.501, 7.183, 14.765], [0.127, 0.603, 14.248], [5.612, 0.469, 12.766], [8.99, 1.068, 16.446], [3.625, 1.193, 15.262], [7.309, 1.866, 11.343], [5.197, 9.908, 17.127], [0.798, 5.051, 14.958], [1.562, 9.009, 11.902]]}, "structure_after_r2SCAN": {"cell_angstrom": [10.5, 10.5, 28.0], "elements": "Si Si Si O O Si O Si O O O O O Si O Si O Si O O O Si O O Si O O O O O Si Si Si O Si Si O Si O O O O Si O Si O O O O O Si Si O O O Si Si O O O Si O O Si O O O O O O O O Hf O O O Hf O O O O O O O O O O O Hf Hf O O O O Hf O Hf Hf Hf Hf Hf O O O O Hf O Hf O Hf Hf O O O O Hf O O Hf O Hf Hf Hf O O Hf Hf O Hf Hf O O O O Hf O O O O O O O O O O O Ac O Ac O Tl Tl", "tags": "10000010011110101010001000001111110011000001101000111111111011110110100012221221221222211111122111212121121212221121112221122111221221211122122111111111", "positions_angstrom": [[6.64, 4.442, 13.166], [4.351, 6.326, 8.868], [2.448, 8.462, 8.019], [2.838, 4.144, 6.179], [7.627, 9.33, 5.321], [5.653, 1.527, 7.768], [5.311, 0.638, 9.031], [7.677, 0.293, 6.016], [6.146, 0.677, 6.449], [2.892, 5.874, 12.799], [3.844, 5.12, 17.687], [3.955, 6.003, 10.426], [5.663, 8.267, 12.733], [7.079, 5.138, 6.121], [8.612, 8.142, 12.686], [1.261, 4.443, 6.429], [1.254, 3.247, 10.291], [0.442, 7.311, 6.37], [4.526, 9.501, 10.768], [1.574, 8.473, 6.636], [0.241, 3.421, 5.628], [9.214, 2.897, 5.944], [7.343, 4.26, 11.616], [8.537, 1.519, 5.285], [8.112, 7.9, 5.951], [5.745, 7.101, 8.71], [7.882, 7.853, 7.572], [10.353, 6.924, 7.82], [9.395, 4.198, 9.971], [9.836, 10.298, 11.797], [0.191, 7.391, 9.357], [8.853, 9.054, 11.379], [8.503, 5.156, 10.919], [0.659, 5.992, 10.068], [7.291, 6.694, 8.561], [4.309, 4.074, 6.858], [9.349, 5.739, 12.17], [8.704, 6.671, 13.378], [3.362, 9.729, 8.367], [4.557, 2.524, 7.17], [8.149, 4.062, 5.56], [8.451, 0.153, 7.433], [8.473, 1.536, 8.302], [9.563, 8.242, 10.157], [3.984, 0.016, 9.634], [7.405, 5.312, 7.713], [1.462, 8.38, 9.306], [3.285, 7.091, 7.933], [7.002, 2.208, 8.372], [9.685, 7.836, 5.517], [5.798, 9.558, 11.826], [4.743, 3.778, 17.465], [7.869, 6.354, 10.027], [5.227, 5.314, 12.615], [1.71, 1.394, 12.107], [10.815, 0.796, 12.734], [2.38, 2.367, 11.007], [8.978, 1.276, 9.772], [3.132, 0.197, 18.594], [4.376, 4.826, 8.292], [3.839, 5.065, 11.762], [7.8, 3.673, 14.237], [3.437, 3.511, 11.522], [0.459, 4.43, 9.561], [0.984, 4.418, 8.049], [3.088, 1.288, 10.049], [7.326, 9.616, 11.068], [9.368, 2.627, 7.542], [9.905, 2.023, 13.155], [7.318, 6.586, 5.387], [1.026, 5.926, 5.791], [5.529, 4.662, 5.932], [7.68, 4.235, 16.138], [4.554, 5.463, 20.602], [7.041, 0.216, 22.361], [4.554, 8.962, 20.603], [7.22, 1.83, 18.326], [7.083, 5.463, 20.404], [1.836, 5.459, 20.425], [3.004, 8.504, 13.956], [7.04, 3.714, 22.358], [4.242, 0.209, 22.421], [8.642, 8.524, 16.955], [9.481, 7.21, 22.424], [1.796, 3.709, 22.381], [7.041, 7.219, 22.354], [9.81, 1.956, 20.609], [1.112, 5.739, 16.498], [7.231, 9.005, 18.266], [10.035, 7.084, 16.616], [3.326, 9.073, 16.755], [5.834, 3.5, 18.663], [1.129, 3.675, 18.633], [7.083, 8.97, 20.4], [3.093, 5.46, 22.004], [5.673, 4.062, 16.158], [4.583, 0.28, 17.187], [1.86, 1.787, 18.232], [10.928, 0.207, 20.904], [2.314, -0.542, 15.169], [8.334, 8.961, 21.989], [6.008, 7.326, 18.698], [1.838, 8.961, 20.423], [11.107, 0.205, 18.754], [1.494, 1.086, 16.35], [3.092, 1.958, 22.004], [0.824, 8.888, 16.376], [10.925, 3.707, 20.907], [10.989, 7.225, 18.622], [8.334, 5.46, 21.991], [3.092, 8.96, 22.005], [9.81, 8.958, 20.607], [3.02, 7.343, 18.53], [5.88, 0.244, 18.802], [7.085, 1.959, 20.401], [4.381, 7.119, 13.687], [5.753, 3.016, 13.262], [7.252, 6.004, 13.725], [8.333, 1.957, 21.99], [4.241, 7.21, 22.42], [5.672, 3.712, 20.885], [1.908, 5.56, 18.293], [4.599, 7.395, 17.306], [1.838, 1.954, 20.422], [4.556, 1.961, 20.605], [1.808, 9.03, 18.275], [5.891, 1.439, 14.473], [8.603, 5.749, 16.87], [5.671, 7.214, 20.883], [5.673, 0.212, 20.884], [4.81, 6.694, 15.48], [1.797, 7.211, 22.381], [9.48, 3.707, 22.422], [3.747, 2.469, 17.438], [10.926, 7.21, 20.906], [7.663, 0.719, 14.343], [8.353, 0.246, 18.225], [6.182, 1.466, 16.548], [1.797, 0.212, 22.381], [9.483, 0.206, 22.423], [8.522, 2.75, 17.088], [9.811, 5.459, 20.612], [4.24, 3.711, 22.419], [9.766, 6.802, 14.566], [0.73, -0.181, 13.955], [5.706, 0.466, 12.583], [9.474, 0.33, 16.033], [4.107, 0.531, 15.132], [7.92, 1.75, 11.808], [5.795, 9.105, 16.862], [1.064, 4.224, 14.513], [1.121, 7.753, 12.566]]}, "run_times": ["melt and quench of 2 cells with the learned potential PET-MAD, 64 runs (152 atoms): 2,760 to 8,044 s each on 4 vCPUs (AMD EPYC).", "r²SCAN relaxation, 127 runs (152 atoms): 263 to 1,882 s each on 16 vCPUs (AMD EPYC, Intel Xeon).", "HSE06 single point, 4 runs (152 atoms): 665 to 1,235 s each on 16 vCPUs (AMD EPYC, Intel Xeon)."]}